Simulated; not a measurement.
{"formula": "C15H10Cl2O2", "space_group": "P-1", "property": "effective masses", "method": {"name": "r²SCAN+rVV10 without spin–orbit coupling or phonons, as the bare bands' conductivity masses, averaged over each edge's carriers at 300 K", "program": "The DFT code and BoltzTraP2 26.3.1"}, "notes": ["A carrier's mass is the harmonic mean over directions.", "The distance to the next band is the least at one k-point, among the states within 0.1 eV of the edge.", "A density-of-states mass gives the effective density of states at 300 K, and can lie under the conductivity mass where a band isn't parabolic.", "Coordinates of k are in the reciprocal axes of the conventional cell."], "caution": "The crystal's structure or ground state is in some doubt; see the notes after the results.", "structure": {"cell": {"a": 6.958, "b": 7.771, "c": 12.654, "alpha": 93.29, "beta": 103.4, "gamma": 109.25}, "sites": [["C", "2i", 0.1797, 0.2419, 0.2352], ["C", "2i", 0.1921, 0.0851, 0.2793], ["C", "2i", 0.2083, 0.2661, 0.1317], ["C", "2i", 0.2371, 0.953, 0.2197], ["C", "2i", 0.2481, 0.1326, 0.0703], ["C", "2i", 0.2624, 0.9762, 0.1157], ["C", "2i", 0.2656, 0.7551, 0.6932], ["C", "2i", 0.2699, 0.6306, 0.7684], ["C", "2i", 0.2759, 0.1478, 0.9578], ["C", "2i", 0.2794, 0.3144, 0.9105], ["C", "2i", 0.2782, 0.7132, 0.5876], ["C", "2i", 0.2876, 0.4599, 0.7364], ["C", "2i", 0.2911, 0.3202, 0.8052], ["C", "2i", 0.2967, 0.5464, 0.5547], ["C", "2i", 0.3011, 0.4231, 0.6286], ["H", "2i", 0.1451, 0.3432, 0.2824], ["H", "2i", 0.1965, 0.3894, 0.0996], ["H", "2i", 0.2534, 0.8854, 0.7195], ["H", "2i", 0.2614, 0.7963, 0.8849], ["H", "2i", 0.269, 0.429, 0.9579], ["H", "2i", 0.2739, 0.8113, 0.5304], ["H", "2i", 0.2975, 0.8738, 0.07], ["H", "2i", 0.3024, 0.1976, 0.765], ["H", "2i", 0.307, 0.5136, 0.4723], ["H", "2i", 0.3155, 0.2927, 0.6046], ["O", "2i", 0.2565, 0.6681, 0.8707], ["O", "2i", 0.2938, 0.0166, 0.9052], ["Cl", "2i", 0.1515, 0.0567, 0.4072], ["Cl", "2i", 0.2655, 0.762, 0.2751]], "relaxed_in": "r²SCAN+rVV10", "starting_structure": "a measured one from the Crystallography Open Database"}, "values": {"electron_mass_mₑ": 3.8, "electron_masses_by_direction_mₑ": {"at 17° from [110]": 2.2, "at 21° from a": 3.9, "at 19° from the normal to the ab plane": 10}, "electron_density_of_states_mass_mₑ": 3.3, "effective_density_of_conduction_states_at_300_K_per_cm3": 1.5e+20, "conduction_bottom_at": "zone-boundary point k = (−0.5, 0.5, 0.5)", "distance_to_the_next_conduction_band_eV": 0.36, "hole_mass_mₑ": 3.5, "hole_masses_by_direction_mₑ": {"at 12° from [101]": 1.6, "at 10° from [110]": 5.1, "at 22° from [1−10]": 45}, "hole_density_of_states_mass_mₑ": 4.7, "effective_density_of_valence_states_at_300_K_per_cm3": 2.5e+20, "valence_top_at": "Γ", "distance_to_the_next_valence_band_eV": 0.14}, "ground_state": {"method": "r²SCAN+rVV10", "program": "dft", "energy_above_hull_meV_per_atom": 241, "magnetic_order": "none"}, "notes_on_the_results": {"notes": ["The remaining notes are on the crystal's structure and ground state.", "Its volume ends 7% smaller than in the measured structure from which it began. The calculation leaves out thermal and zero-point expansion.", "In our tests on crystals of molecules, so narrow a gap in r²SCAN+rVV10 was typically 25 to 40% narrower than HSE06's, which may itself be too narrow."], "on_the_method": {"known_error": "We have no test on crystals of molecules or on bands as narrow as its electrons' and holes', whose masses depend strongly on the functional, and whose real carriers often hop as small polarons."}}, "run_times": {"this_property": ["r²SCAN+rVV10 single point with band energies, 5 runs (58 atoms, 18 k-points): from 24 s (bands at 271 k-points) to 1.8 min (bands at 290 k-points) on 16 vCPUs, summing to 5.6 min.", "BoltzTraP2, band interpolation and Boltzmann transport (58 atoms, 4 bands, 571 irreducible k-points): 3 s on 4 vCPUs (AMD EPYC).", "Together these used 90 vCPU-minutes."]}}